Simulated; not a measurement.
{"material": "amorphous Al₀.₅Ti₀.₅O₁.₅N₀.₁₇ on 3C-SiC", "family": "amorphous insulators on silicon, germanium and other cubic channels", "design": {"channel": "3C-SiC", "host": "Ti", "guest": "Al", "share": 0.5, "nitrogen": 0.1}, "what": "one periodic stack of amorphous Al₀.₅Ti₀.₅O₁.₅N₀.₁₇ and 3C-SiC(001), with two interfaces", "formula": "Al17Ti17C60N7O69Si70", "method": "A stack is periodic, with two abrupt interfaces on 3C-SiC(001), and has no native oxide, interlayer, hydrogen or fixed charge. Both of the channel's faces end in Si. The insulator has just enough extra anions to take the electrons of the faces' cut bonds. The insulator was melted and quenched between the faces by the learned potential PET-MAD, with every mass set to 25 u, under restraints that keep the channel whole, its back bonds free of anions, the anions apart and the film unpolarised. Then r²SCAN relaxed it for up to about eight steps at one k-point, with the channel's inner planes held, and lined up the two sides by the potentials at their atoms. The insulator's edges are medians over 6 cells of the glass alone, which PET-MAD quenched and r²SCAN relaxed. They are from PBE0 with 1/ε∞ of exact exchange, in one snapshot of PET-MAD's zero-point and 300 K vibrations. The channel's edges are HSE06's at r²SCAN's lattice, with the valence edge raised as spin–orbit coupling raises r²SCAN's. The code is our DFT code, but for the channel's lattice and spin–orbit shift and the glass's ε∞, which are VASP's.", "check_against_measurements": {"summary": "This method failed its check, against internal photoemission from one group on 12 channels and photoemission from seven groups on silicon. Between channels, a change in the insulator's conduction edge over the channel's valence edge was 0.68 eV off (root mean square), where 0.5 was allowed and predicting no change gives 0.70. A change of insulator was 0.69 eV off for electrons, against 0.64, and 0.87 for holes, against 0.92. Without silica, both were about twice as far off as predicting no change. Against internal photoemission, the conduction edges of insulators other than silica lay 0.5 eV too low on silicon, on average, and 0.5 eV too high on germanium. Barriers for holes were 0.7 eV too high on average, and Al₂O₃'s and HfO₂'s on silicon 0.9 to 2.3 eV too high. Nine of the alloy channels weren't compared, SiGe among them. The channel's gap, which the barrier for electrons subtracts, is unchecked, as are the density, the permittivity and the bonds.", "properties": {}}, "caveats": ["The potential feels no long-range field, and it sets where the ions near the interface end up, and so the interface's dipole. Melting eight pairs again in r²SCAN moved their mean barriers by up to 0.7 eV, and the standard errors leave that out.", "A stack has a gap if r²SCAN gives it over 0.3 eV at its one k-point. The others are averaged in, and the mean is unsound if they are the majority.", "By our own rule, a cell is partly crystallised if its cations' strongest Bragg peak is over half a perfect crystal's. Glassy ones have 0.15 to 0.4 of it, and some lie between.", "The hybrid's gaps of these glasses can miss those of real films by about 2 eV either way. Silica's is 9.9 eV against a measured 8.9 (Afanas'ev and Stesmans, 2000)."], "this_stack": {"electron_barrier_ev": 0.708, "hole_barrier_ev": 1.946, "r2scan_gap_at_one_k_point_ev": 1.691}, "mean_of_all_stacks": {"electron_barrier_ev": 0.93, "hole_barrier_ev": 1.72, "percent_with_a_gap": 100.0}, "partly_crystallised": false, "strongest_bragg_peak_of_the_cations": 0.329, "mean_atom_of_the_channel_faces": {"bonds_to_insulator_anions": 2.05, "bonds_to_insulator_cations": 0.0, "bonds_along_the_face": 0.0, "share_with_under_four_bonds": 0.0}, "largest_force_left_ev_angstrom": 0.116, "quench_ps": 14.1, "structure_from_learned_potential": {"lattice_angstrom": [[8.708, 4.354, 0.0], [-4.354, 8.708, 0.0], [0.0, 0.0, 30.46]], "sites_fractional": [["Si", 0.0218, 0.0253, 0.4354], ["Si", 0.3107, 0.1018, 0.4244], ["Si", 0.2077, 0.4018, 0.4241], ["Si", 0.5043, 0.5027, 0.4274], ["Si", 0.3794, 0.7945, 0.424], ["Si", 0.6651, 0.8851, 0.434], ["Si", 0.5926, 0.1967, 0.4244], ["Si", 0.8834, 0.3112, 0.4354], ["Si", 0.7966, 0.6017, 0.4287], ["Si", 0.0914, 0.7031, 0.4269], ["C", 0.2536, 0.2512, 0.3907], ["C", 0.347, 0.9491, 0.39], ["C", 0.4451, 0.6473, 0.3918], ["C", 0.5476, 0.3506, 0.3916], ["C", 0.6458, 0.041, 0.3944], ["C", 0.742, 0.7519, 0.395], ["C", 0.8495, 0.4516, 0.3941], ["C", 0.9508, 0.1595, 0.3971], ["C", 0.043, 0.8605, 0.3962], ["C", 0.1482, 0.5524, 0.3921], ["Si", 0.0971, 0.2016, 0.3577], ["Si", 0.1937, 0.9016, 0.357], ["Si", 0.2977, 0.5991, 0.356], ["Si", 0.4013, 0.3011, 0.3555], ["Si", 0.4996, 0.9973, 0.3562], ["Si", 0.5981, 0.6996, 0.3571], ["Si", 0.7011, 0.4001, 0.3573], ["Si", 0.8015, 0.0984, 0.3598], ["Si", 0.8947, 0.8049, 0.3594], ["Si", 0.9975, 0.4989, 0.3573], ["C", 0.15, 0.05, 0.3216], ["C", 0.45, 0.15, 0.3216], ["C", 0.35, 0.45, 0.3216], ["C", 0.65, 0.55, 0.3216], ["C", 0.55, 0.85, 0.3216], ["C", 0.85, 0.95, 0.3216], ["C", 0.75, 0.25, 0.3216], ["C", 0.05, 0.35, 0.3216], ["C", 0.95, 0.65, 0.3216], ["C", 0.25, 0.75, 0.3216], ["Si", 0.0, 0.0, 0.2859], ["Si", 0.3, 0.1, 0.2859], ["Si", 0.2, 0.4, 0.2859], ["Si", 0.5, 0.5, 0.2859], ["Si", 0.4, 0.8, 0.2859], ["Si", 0.7, 0.9, 0.2859], ["Si", 0.6, 0.2, 0.2859], ["Si", 0.9, 0.3, 0.2859], ["Si", 0.8, 0.6, 0.2859], ["Si", 0.1, 0.7, 0.2859], ["C", 0.25, 0.25, 0.2502], ["C", 0.35, 0.95, 0.2502], ["C", 0.45, 0.65, 0.2502], ["C", 0.55, 0.35, 0.2502], ["C", 0.65, 0.05, 0.2502], ["C", 0.75, 0.75, 0.2502], ["C", 0.85, 0.45, 0.2502], ["C", 0.95, 0.15, 0.2502], ["C", 0.05, 0.85, 0.2502], ["C", 0.15, 0.55, 0.2502], ["Si", 0.1, 0.2, 0.2144], ["Si", 0.2, 0.9, 0.2144], ["Si", 0.3, 0.6, 0.2144], ["Si", 0.4, 0.3, 0.2144], ["Si", 0.5, 1.0, 0.2144], ["Si", 0.6, 0.7, 0.2144], ["Si", 0.7, 0.4, 0.2144], ["Si", 0.8, 0.1, 0.2144], ["Si", 0.9, 0.8, 0.2144], ["Si", 1.0, 0.5, 0.2144], ["C", 0.15, 0.05, 0.1787], ["C", 0.45, 0.15, 0.1787], ["C", 0.35, 0.45, 0.1787], ["C", 0.65, 0.55, 0.1787], ["C", 0.55, 0.85, 0.1787], ["C", 0.85, 0.95, 0.1787], ["C", 0.75, 0.25, 0.1787], ["C", 0.05, 0.35, 0.1787], ["C", 0.95, 0.65, 0.1787], ["C", 0.25, 0.75, 0.1787], ["Si", 0.0, 0.0, 0.1429], ["Si", 0.3, 0.1, 0.1429], ["Si", 0.2, 0.4, 0.1429], ["Si", 0.5, 0.5, 0.1429], ["Si", 0.4, 0.8, 0.1429], ["Si", 0.7, 0.9, 0.1429], ["Si", 0.6, 0.2, 0.1429], ["Si", 0.9, 0.3, 0.1429], ["Si", 0.8, 0.6, 0.1429], ["Si", 0.1, 0.7, 0.1429], ["C", 0.25, 0.25, 0.1072], ["C", 0.35, 0.95, 0.1072], ["C", 0.45, 0.65, 0.1072], ["C", 0.55, 0.35, 0.1072], ["C", 0.65, 0.05, 0.1072], ["C", 0.75, 0.75, 0.1072], ["C", 0.85, 0.45, 0.1072], ["C", 0.95, 0.15, 0.1072], ["C", 0.05, 0.85, 0.1072], ["C", 0.15, 0.55, 0.1072], ["Si", 0.0994, 0.2026, 0.0727], ["Si", 0.1979, 0.904, 0.0726], ["Si", 0.3031, 0.6038, 0.0707], ["Si", 0.4002, 0.3041, 0.0725], ["Si", 0.4974, 0.0004, 0.072], ["Si", 0.5991, 0.6998, 0.0674], ["Si", 0.7025, 0.4021, 0.0701], ["Si", 0.7992, 0.0941, 0.0714], ["Si", 0.8958, 0.7964, 0.0692], ["Si", 0.9996, 0.5001, 0.0714], ["C", 0.146, 0.0551, 0.0374], ["C", 0.4483, 0.1543, 0.0386], ["C", 0.3559, 0.4535, 0.0346], ["C", 0.6577, 0.5502, 0.0282], ["C", 0.5365, 0.8535, 0.0333], ["C", 0.8397, 0.9428, 0.032], ["C", 0.7538, 0.2458, 0.0375], ["C", 0.0527, 0.3515, 0.036], ["C", 0.9505, 0.644, 0.0332], ["C", 0.2478, 0.7572, 0.0365], ["Si", 0.9983, 0.0001, 0.0016], ["Si", 0.2941, 0.1203, 0.0039], ["Si", 0.203, 0.4058, 0.0015], ["Si", 0.51, 0.4735, 0.995], ["Si", 0.3743, 0.835, 0.9971], ["Si", 0.6707, 0.9089, 0.9933], ["Si", 0.6021, 0.1941, 0.0045], ["Si", 0.9048, 0.2862, 0.0021], ["Si", 0.8272, 0.5783, 0.9882], ["Si", 0.1013, 0.7055, 0.0021], ["O", 0.1735, 0.3633, 0.6191], ["Al", 0.666, 0.9948, 0.6927], ["N", 0.6307, 0.6072, 0.8765], ["O", 0.5282, 0.3473, 0.5108], ["O", 0.715, 0.8513, 0.7287], ["O", 0.5082, 0.8449, 0.4537], ["Al", 0.9249, 0.6925, 0.6317], ["O", 0.8388, 0.9932, 0.5737], ["O", 0.5975, 0.7754, 0.797], ["O", 0.1177, 0.7179, 0.8954], ["Al", 0.9252, 0.0324, 0.6253], ["O", 0.0088, 0.2733, 0.5474], ["N", 0.6508, 0.5465, 0.4567], ["Ti", 0.254, 0.5439, 0.7677], ["O", 0.3928, 0.5138, 0.5789], ["O", 0.9538, 0.1455, 0.9757], ["O", 0.6389, 0.1834, 0.6894], ["O", 0.4254, 0.6349, 0.5039], ["O", 0.4264, 0.9844, 0.532], ["Ti", 0.1892, 0.5563, 0.5947], ["Ti", 0.0043, 0.0347, 0.841], ["O", 0.6708, 0.1264, 0.5334], ["Ti", 0.3685, 0.4605, 0.5241], ["Ti", 0.1286, 0.8827, 0.7744], ["Al", 0.6939, 0.1027, 0.5932], ["O", 0.2726, 0.443, 0.717], ["O", 0.1698, 0.9638, 0.8261], ["Al", 0.5038, 0.2562, 0.6553], ["O", 0.3445, 0.1885, 0.6769], ["N", 0.0556, 0.8549, 0.9738], ["O", 0.2491, 0.7595, 0.5681], ["O", 0.5949, 0.5984, 0.7232], ["O", 0.949, 0.6633, 0.687], ["Ti", 0.1733, 0.9104, 0.6], ["O", 0.8207, 0.1964, 0.6234], ["O", 0.8619, 0.4024, 0.4882], ["O", 0.3476, 0.6948, 0.7339], ["O", 0.8563, 0.0278, 0.684], ["Al", 0.8104, 0.6152, 0.8818], ["O", 0.4861, 0.9462, 0.7089], ["O", 0.2419, 0.6174, 0.6481], ["O", 0.3511, 0.446, 0.4512], ["O", 0.1052, 0.4574, 0.8002], ["O", 0.335, 0.9354, 0.6353], ["Al", 0.5268, 0.6939, 0.9227], ["Al", 0.3239, 0.007, 0.6907], ["O", 0.6446, 0.0643, 0.9742], ["Al", 0.8169, 0.2435, 0.6798], ["O", 0.5584, 0.3239, 0.9755], ["Al", 0.8093, 0.0131, 0.5164], ["Ti", 0.1504, 0.2056, 0.5739], ["O", 0.2376, 0.7529, 0.4519], ["O", 0.68, 0.5083, 0.5604], ["O", 0.7462, 0.645, 0.6348], ["O", 0.0116, 0.5954, 0.5922], ["Ti", 0.0832, 0.3921, 0.8572], ["O", 0.8437, 0.6286, 0.7669], ["Al", 0.7929, 0.804, 0.7848], ["Al", 0.6865, 0.4396, 0.5062], ["N", 0.1686, 0.9837, 0.7231], ["Ti", 0.3852, 0.5696, 0.683], ["O", 0.4721, 0.5412, 0.949], ["Al", 0.9733, 0.6047, 0.8079], ["Al", 0.0293, 0.407, 0.5106], ["O", 0.5268, 0.1919, 0.5994], ["Ti", 0.5065, 0.641, 0.8355], ["Ti", 0.5943, 0.5761, 0.6066], ["O", 0.0019, 0.8584, 0.6231], ["O", 0.399, 0.5167, 0.8014], ["O", 0.535, 0.7611, 0.5778], ["N", 0.1058, 0.1096, 0.6316], ["O", 0.4512, 0.1487, 0.4526], ["O", 0.0767, 0.3543, 0.4553], ["O", 0.1537, 0.0201, 0.555], ["O", 0.1631, 0.5585, 0.9736], ["O", 0.2108, 0.458, 0.8922], ["Ti", 0.4085, 0.7914, 0.5342], ["O", 0.3416, 0.9882, 0.9756], ["O", 0.118, 0.6948, 0.782], ["Ti", 0.9796, 0.8065, 0.9186], ["O", 0.9225, 0.4946, 0.8563], ["O", 0.9969, 0.2285, 0.7055], ["N", 0.9397, 0.958, 0.7792], ["O", 0.6371, 0.9679, 0.634], ["O", 0.9491, 0.6508, 0.4528], ["Ti", 0.1571, 0.2529, 0.6683], ["N", 0.8595, 0.662, 0.9392], ["O", 0.8025, 0.4146, 0.6945], ["O", 0.9445, 0.0492, 0.4811], ["O", 0.8615, 0.4173, 0.972], ["O", 0.7303, 0.2403, 0.4508], ["O", 0.1798, 0.0578, 0.4533], ["O", 0.2482, 0.2612, 0.976], ["O", 0.0375, 0.2131, 0.8502], ["O", 0.932, 0.9704, 0.8901], ["O", 0.1741, 0.4984, 0.5282], ["Al", 0.9893, 0.0491, 0.7242], ["O", 0.5062, 0.4387, 0.6513], ["Ti", 0.4783, 0.1644, 0.5375], ["Ti", 0.5349, 0.7638, 0.7379], ["Ti", 0.7936, 0.5882, 0.7076], ["O", 0.7397, 0.8927, 0.4803], ["O", 0.3863, 0.6943, 0.877], ["O", 0.307, 0.2581, 0.5406], ["O", 0.4934, 0.7082, 0.6574], ["Al", 0.4982, 0.8571, 0.627], ["Al", 0.2588, 0.6234, 0.9159], ["O", 0.3595, 0.7519, 0.9518], ["O", 0.6352, 0.8123, 0.9515], ["O", 0.8724, 0.7399, 0.8387]]}, "structure_after_r2scan": {"lattice_angstrom": [[8.708, 4.354, 0.0], [-4.354, 8.708, 0.0], [0.0, 0.0, 30.46]], "sites_fractional": [["Si", 0.0262, 0.0209, 0.4349], ["Si", 0.3131, 0.1011, 0.4245], ["Si", 0.2148, 0.4007, 0.4245], ["Si", 0.5094, 0.5019, 0.428], ["Si", 0.3814, 0.7936, 0.4246], ["Si", 0.6673, 0.8832, 0.4348], ["Si", 0.5942, 0.196, 0.4249], ["Si", 0.8861, 0.3089, 0.4355], ["Si", 0.8004, 0.6011, 0.429], ["Si", 0.0946, 0.7014, 0.4271], ["C", 0.257, 0.2506, 0.3908], ["C", 0.3491, 0.948, 0.3905], ["C", 0.4475, 0.6466, 0.3924], ["C", 0.55, 0.3498, 0.3919], ["C", 0.6477, 0.0403, 0.3952], ["C", 0.7436, 0.7514, 0.3955], ["C", 0.8527, 0.4506, 0.3945], ["C", 0.953, 0.1579, 0.3979], ["C", 0.0459, 0.8587, 0.3962], ["C", 0.1513, 0.5506, 0.3927], ["Si", 0.0993, 0.2019, 0.358], ["Si", 0.1958, 0.9014, 0.3571], ["Si", 0.2997, 0.599, 0.3563], ["Si", 0.4031, 0.3014, 0.3556], ["Si", 0.5009, 0.9971, 0.3565], ["Si", 0.5991, 0.6998, 0.3574], ["Si", 0.7027, 0.3999, 0.3576], ["Si", 0.8023, 0.0981, 0.3601], ["Si", 0.8962, 0.8042, 0.3594], ["Si", 0.9998, 0.4985, 0.3576], ["C", 0.15, 0.05, 0.3216], ["C", 0.45, 0.15, 0.3216], ["C", 0.35, 0.45, 0.3216], ["C", 0.65, 0.55, 0.3216], ["C", 0.55, 0.85, 0.3216], ["C", 0.85, 0.95, 0.3216], ["C", 0.75, 0.25, 0.3216], ["C", 0.05, 0.35, 0.3216], ["C", 0.95, 0.65, 0.3216], ["C", 0.25, 0.75, 0.3216], ["Si", 0.0, 0.0, 0.2859], ["Si", 0.3, 0.1, 0.2859], ["Si", 0.2, 0.4, 0.2859], ["Si", 0.5, 0.5, 0.2859], ["Si", 0.4, 0.8, 0.2859], ["Si", 0.7, 0.9, 0.2859], ["Si", 0.6, 0.2, 0.2859], ["Si", 0.9, 0.3, 0.2859], ["Si", 0.8, 0.6, 0.2859], ["Si", 0.1, 0.7, 0.2859], ["C", 0.25, 0.25, 0.2502], ["C", 0.35, 0.95, 0.2502], ["C", 0.45, 0.65, 0.2502], ["C", 0.55, 0.35, 0.2502], ["C", 0.65, 0.05, 0.2502], ["C", 0.75, 0.75, 0.2502], ["C", 0.85, 0.45, 0.2502], ["C", 0.95, 0.15, 0.2502], ["C", 0.05, 0.85, 0.2502], ["C", 0.15, 0.55, 0.2502], ["Si", 0.1, 0.2, 0.2144], ["Si", 0.2, 0.9, 0.2144], ["Si", 0.3, 0.6, 0.2144], ["Si", 0.4, 0.3, 0.2144], ["Si", 0.5, 1.0, 0.2144], ["Si", 0.6, 0.7, 0.2144], ["Si", 0.7, 0.4, 0.2144], ["Si", 0.8, 0.1, 0.2144], ["Si", 0.9, 0.8, 0.2144], ["Si", 1.0, 0.5, 0.2144], ["C", 0.15, 0.05, 0.1787], ["C", 0.45, 0.15, 0.1787], ["C", 0.35, 0.45, 0.1787], ["C", 0.65, 0.55, 0.1787], ["C", 0.55, 0.85, 0.1787], ["C", 0.85, 0.95, 0.1787], ["C", 0.75, 0.25, 0.1787], ["C", 0.05, 0.35, 0.1787], ["C", 0.95, 0.65, 0.1787], ["C", 0.25, 0.75, 0.1787], ["Si", 0.0, 0.0, 0.1429], ["Si", 0.3, 0.1, 0.1429], ["Si", 0.2, 0.4, 0.1429], ["Si", 0.5, 0.5, 0.1429], ["Si", 0.4, 0.8, 0.1429], ["Si", 0.7, 0.9, 0.1429], ["Si", 0.6, 0.2, 0.1429], ["Si", 0.9, 0.3, 0.1429], ["Si", 0.8, 0.6, 0.1429], ["Si", 0.1, 0.7, 0.1429], ["C", 0.25, 0.25, 0.1072], ["C", 0.35, 0.95, 0.1072], ["C", 0.45, 0.65, 0.1072], ["C", 0.55, 0.35, 0.1072], ["C", 0.65, 0.05, 0.1072], ["C", 0.75, 0.75, 0.1072], ["C", 0.85, 0.45, 0.1072], ["C", 0.95, 0.15, 0.1072], ["C", 0.05, 0.85, 0.1072], ["C", 0.15, 0.55, 0.1072], ["Si", 0.0995, 0.2014, 0.0728], ["Si", 0.1986, 0.903, 0.0725], ["Si", 0.3036, 0.603, 0.0709], ["Si", 0.4009, 0.303, 0.0727], ["Si", 0.4979, 0.0006, 0.0723], ["Si", 0.5996, 0.6994, 0.0675], ["Si", 0.7023, 0.4014, 0.0697], ["Si", 0.7997, 0.0939, 0.0716], ["Si", 0.8972, 0.7957, 0.0695], ["Si", 0.9998, 0.4992, 0.0715], ["C", 0.1467, 0.054, 0.0378], ["C", 0.449, 0.1536, 0.0388], ["C", 0.3563, 0.4518, 0.0353], ["C", 0.6566, 0.5502, 0.0276], ["C", 0.5398, 0.8543, 0.0342], ["C", 0.8421, 0.9425, 0.0328], ["C", 0.7538, 0.2445, 0.0377], ["C", 0.0522, 0.35, 0.0365], ["C", 0.9524, 0.6434, 0.0335], ["C", 0.2506, 0.7561, 0.0365], ["Si", 0.9999, 0.9987, 0.0021], ["Si", 0.2946, 0.1187, 0.0046], ["Si", 0.2035, 0.403, 0.0029], ["Si", 0.5073, 0.4712, 0.9954], ["Si", 0.3799, 0.8359, 0.9986], ["Si", 0.678, 0.9079, 0.9956], ["Si", 0.6024, 0.1927, 0.0047], ["Si", 0.9051, 0.284, 0.0027], ["Si", 0.8323, 0.5766, 0.9885], ["Si", 0.1043, 0.7032, 0.0025], ["O", 0.1992, 0.3358, 0.6213], ["Al", 0.6948, 0.9747, 0.6943], ["N", 0.6529, 0.5898, 0.8828], ["O", 0.5414, 0.3347, 0.5124], ["O", 0.7432, 0.8376, 0.733], ["O", 0.51, 0.8415, 0.4552], ["Al", 0.9489, 0.6711, 0.6331], ["O", 0.8582, 0.974, 0.5747], ["O", 0.6296, 0.7565, 0.8011], ["O", 0.1463, 0.7079, 0.8995], ["Al", 0.9468, 0.0074, 0.6263], ["O", 0.0272, 0.2495, 0.5484], ["N", 0.6579, 0.5408, 0.4577], ["Ti", 0.2881, 0.5273, 0.7724], ["O", 0.4161, 0.4954, 0.5807], ["O", 0.9541, 0.1434, 0.9763], ["O", 0.669, 0.1636, 0.6922], ["O", 0.4381, 0.6221, 0.5056], ["O", 0.4525, 0.9731, 0.5375], ["Ti", 0.2173, 0.5314, 0.5997], ["Ti", 0.0411, 0.0195, 0.8397], ["O", 0.694, 0.1188, 0.536], ["Ti", 0.3825, 0.4475, 0.5249], ["Ti", 0.1626, 0.86, 0.7747], ["Al", 0.7189, 0.0879, 0.5949], ["O", 0.3198, 0.4276, 0.7229], ["O", 0.2055, 0.9423, 0.8256], ["Al", 0.5321, 0.2373, 0.6586], ["O", 0.3724, 0.1665, 0.6788], ["N", 0.0575, 0.8533, 0.9745], ["O", 0.2791, 0.7412, 0.5715], ["O", 0.6206, 0.5871, 0.7243], ["O", 0.9734, 0.6484, 0.6888], ["Ti", 0.1984, 0.8915, 0.6014], ["O", 0.8489, 0.1755, 0.6255], ["O", 0.8762, 0.3901, 0.4896], ["O", 0.3784, 0.6844, 0.7392], ["O", 0.8851, 0.001, 0.685], ["Al", 0.8355, 0.5957, 0.8832], ["O", 0.5156, 0.9269, 0.7117], ["O", 0.2714, 0.5876, 0.6529], ["O", 0.3582, 0.4427, 0.4524], ["O", 0.1355, 0.438, 0.8022], ["O", 0.3626, 0.9158, 0.6367], ["Al", 0.5454, 0.6898, 0.926], ["Al", 0.3544, 0.9842, 0.692], ["O", 0.6449, 0.0607, 0.9753], ["Al", 0.8456, 0.2247, 0.6815], ["O", 0.559, 0.3232, 0.976], ["Al", 0.8223, 0.9967, 0.5176], ["Ti", 0.1704, 0.1821, 0.5742], ["O", 0.2402, 0.7492, 0.4525], ["O", 0.6996, 0.4916, 0.5603], ["O", 0.7712, 0.6231, 0.6366], ["O", 0.0395, 0.5697, 0.5965], ["Ti", 0.1145, 0.3764, 0.8596], ["O", 0.872, 0.6084, 0.7681], ["Al", 0.8255, 0.785, 0.7871], ["Al", 0.6992, 0.4262, 0.505], ["N", 0.1981, 0.9633, 0.7233], ["Ti", 0.4237, 0.5499, 0.6871], ["O", 0.4617, 0.535, 0.9484], ["Al", 0.001, 0.5817, 0.8094], ["Al", 0.0446, 0.3869, 0.5123], ["O", 0.5541, 0.1779, 0.6027], ["Ti", 0.5347, 0.6256, 0.8399], ["Ti", 0.6177, 0.5588, 0.607], ["O", 0.0253, 0.8355, 0.6229], ["O", 0.4294, 0.4973, 0.8074], ["O", 0.5636, 0.7442, 0.5776], ["N", 0.1302, 0.0821, 0.6321], ["O", 0.4535, 0.1466, 0.4531], ["O", 0.0911, 0.3498, 0.4571], ["O", 0.1778, 0.9976, 0.5555], ["O", 0.1693, 0.5552, 0.9754], ["O", 0.2378, 0.4472, 0.8945], ["Ti", 0.432, 0.7784, 0.5356], ["O", 0.341, 0.9865, 0.9767], ["O", 0.1462, 0.6739, 0.7849], ["Ti", 0.0015, 0.7963, 0.9182], ["O", 0.9494, 0.474, 0.858], ["O", 0.0238, 0.2047, 0.7064], ["N", 0.9737, 0.9368, 0.7801], ["O", 0.6623, 0.9498, 0.6358], ["O", 0.9522, 0.6502, 0.4532], ["Ti", 0.1835, 0.2217, 0.6686], ["N", 0.881, 0.6541, 0.9394], ["O", 0.8312, 0.3955, 0.6965], ["O", 0.9508, 0.0351, 0.4813], ["O", 0.8622, 0.4146, 0.9726], ["O", 0.7312, 0.2422, 0.4521], ["O", 0.1826, 0.0573, 0.4534], ["O", 0.2482, 0.2592, 0.9771], ["O", 0.08, 0.1951, 0.852], ["O", 0.9565, 0.9555, 0.8863], ["O", 0.1911, 0.4746, 0.5322], ["Al", 0.0187, 0.0243, 0.7247], ["O", 0.5366, 0.4193, 0.6544], ["Ti", 0.5015, 0.1534, 0.5407], ["Ti", 0.5632, 0.7523, 0.7431], ["Ti", 0.8197, 0.5698, 0.7088], ["O", 0.7398, 0.8854, 0.4818], ["O", 0.4133, 0.6907, 0.8784], ["O", 0.3284, 0.2398, 0.5446], ["O", 0.5175, 0.6878, 0.6564], ["Al", 0.5249, 0.8379, 0.6268], ["Al", 0.2882, 0.6108, 0.92], ["O", 0.3815, 0.754, 0.9531], ["O", 0.6578, 0.8025, 0.9549], ["O", 0.8988, 0.7168, 0.84]]}, "definitions": "The barrier for holes is the channel's valence edge less the insulator's, and that for electrons is the insulator's conduction edge less the channel's. By our own rule, the glass's valence edge passes over one filled level for every 20 anions, which in oxides usually puts it 0.2 to 0.7 eV under the highest, and with nitrogen can put it further. Its conduction edge passes over up to as many empty levels that are spread over fewer than ten atoms.", "run_times": ["r²SCAN and HSE06 on the channel's crystal in our DFT code (8 atoms): 9 s on 16 vCPUs (AMD EPYC).", "melt, quench and vibrations of the glass with PET-MAD, 6 runs (112 atoms): 2,227 to 2,305 s each on 4 vCPUs (AMD EPYC).", "r²SCAN relaxation of the glass in our DFT code, 6 runs (112 atoms): 220 to 938 s each on 16 vCPUs (AMD EPYC).", "levels of the glass in our DFT code, once with HSE06 and twice with dielectric-dependent PBE0, 6 runs (112 atoms): 280 to 652 s each on 16 vCPUs (AMD EPYC).", "melt and quench of the insulator on the channel with PET-MAD, 10 runs (240 atoms): 618 to 1,605 s each on 16 vCPUs (AMD EPYC, Intel Xeon).", "r²SCAN relaxation of the stack in our DFT code, 10 runs (240 atoms): 84 to 164 s each on 16 vCPUs (AMD EPYC, Intel Xeon)."]}